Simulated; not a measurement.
{"formula": "Ba2CuZn3Ga4", "space_group": "P-4m2", "property": "Bader charges", "method": {"name": "r²SCAN, with Bader's analysis of the density", "program": "our DFT code", "known_error": "In our tests on over 100 crystals, our DFT code's and VASP's mean charges of an element differed by 0.01 e in the median, and by about 0.3 e at most, in perchlorates, where our DFT code's match a calculation with all the electrons."}, "notes": ["Sites are numbered by element in the order of the structure's list, and are given only where an element's atoms differ by 0.05 e or more.", "A Bader charge is not an oxidation state: in a salt it's usually smaller, and in an alloy it also counts how the atoms share the space.", "Our own script averages the atoms' charges, and gives any maximum of the density on a bond between two like atoms of a non-metal or metalloid to those atoms.", "Electrons between the atoms, as in an electride, count as an atom's unless the density has a maximum there."], "structure": {"cell": {"a": 4.477, "c": 10.778}, "sites": [["Ba", "2g", 0, 0.5, 0.245], ["Cu", "1a", 0, 0, 0], ["Zn", "1b", 0.5, 0.5, 0], ["Zn", "2g", 0, 0.5, 0.6311], ["Ga", "1c", 0.5, 0.5, 0.5], ["Ga", "1d", 0, 0, 0.5], ["Ga", "2g", 0, 0.5, 0.8858]], "relaxed_in": "r²SCAN", "starting_structure": "a calculated one from the Alexandria database"}, "values": {"mean_charges_e": {"Ba": 1.22, "Cu": -0.35, "Zn": -0.27, "Ga": -0.32}, "charges_of_unlike_sites_e": {"Zn1": -0.17, "Zn2": -0.32, "Ga1": -0.26, "Ga2": -0.27, "Ga3": -0.38}, "mean_basin_volumes_Å3": {"Ba": 26.0, "Cu": 18.3, "Zn": 19.5, "Ga": 21.8}}, "ground_state": {"method": "r²SCAN", "program": "our DFT code", "energy_above_hull_meV_per_atom": 69, "magnetic_order": "none"}, "run_times": {"this_property": ["Our DFT code, r²SCAN single point with Bader charges (10 atoms, 384 k-points): 35 s on 4 vCPUs (AMD EPYC)."]}}